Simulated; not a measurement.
{"formula": "Rb3Ce3CrSe8", "space_group": "R-3m", "property": "orbital make-up of the electronic states", "method": {"name": "r²SCAN+rVV10, with Löwdin's projections of the states", "program": "our DFT code", "known_error": "In our tests on 61 crystals, our DFT code and VASP agreed within 0.05 eV on a centre and 1 point on a share nine times in ten, but another choice of orbitals often changes a share by 10 to 60% of itself, and typically moves a centre by 0.1 eV, or by 0.3 for an early metal's d and 0.7 for a metal's p."}, "notes": ["Our DFT code projects the states on free atoms' orbitals, made orthogonal by Löwdin's method, and our own script averages over energy, so counts and shares are approximate.", "A shell's centre is the mean energy of the middle 80% of its filled states, over all its element's atoms, and its marks are the means around their 10% and 90% points. Its count includes its share of the bonds, so a formally empty shell has one too.", "Energies are from the Fermi level, and states are counted down to −12 eV, or −17 for Rb 4p, Ce 5d, Cr 3d and Se 4p. A shell may have gaps between its marks, so its centre is a mean and needn't be a level. Weight in a distant band can pull a mark far out, and the centre too.", "Densities of states are of both spins, and are converged to about 5%, except beside narrow peaks and in dips. Those at the Fermi level are averaged over about 0.1 eV, so beside a steep edge they take in its tail.", "The empty d shell of Rb isn't projected on, though those of Ca, Sr and Ba are. So the other atoms' figures take in part of that weight, and can read up to about a fifth higher than they would beside one of those three.", "Most metals' empty p shells aren't projected on, so their neighbours' counts and shares take in part of that weight.", "The d shell of Ce is wide enough to take in part of the neighbours' states, so its weight in the filled states and at the Fermi level can be too high.", "These states are calculated without spin–orbit coupling, which would split Ce 4f, Rb 4p and Se 4p.", "The remaining notes are on the crystal's structure and ground state.", "r²SCAN leaves the 4f electron of trivalent Ce at the Fermi level, which can make an insulator a metal. A partly filled 4f shell has several states in r²SCAN, and a calculation can end in one that is up to 0.1 eV per atom above the lowest.", "Without a U, r²SCAN+rVV10 can turn an insulating sulfide or selenide with moments into a metal, as r²SCAN did GaV₄S₈ in our tests, though most such metals had no gap in HSE06 either.", "r²SCAN+rVV10 can give a metal moments that are too large, or that the real one lacks, and can choose the wrong order."], "caution": "The crystal's structure or ground state is in some doubt; see the notes after the results.", "values": {"filled_shells": {"Rb 4p": {"electrons_per_atom": 6.0, "centre_eV": -11.27, "lower_mark_eV": -11.7, "upper_mark_eV": -11.1}, "Ce 5d": {"electrons_per_atom": 1.9, "centre_eV": null, "lower_mark_eV": null, "upper_mark_eV": -1.7}, "Ce 4f": {"electrons_per_atom": 1.1, "centre_eV": -0.53, "lower_mark_eV": -2.0, "upper_mark_eV": 0.0}, "Cr 3d": {"electrons_per_atom": 4.6, "centre_eV": -2.28, "lower_mark_eV": -3.6, "upper_mark_eV": -1.2}, "Se 4p": {"electrons_per_atom": 4.7, "centre_eV": -2.29, "lower_mark_eV": -3.5, "upper_mark_eV": -1.2}}, "states_at_the_fermi_level_per_eV_per_atom": 0.93, "mean_states_per_eV_per_atom_in_ranges_from_the_fermi_level": {"−1.5 to 0 eV": 0.58, "−0.3 to 0 eV": 0.44, "0 to 0.3 eV": 0.22, "0 to 1.5 eV": 1.23}, "shares_at_the_fermi_level_percent": {"Ce 4f": 99}, "states_at_the_fermi_level_per_eV_per_atom_of_its_element": {"Ce 5d": 0.01, "Ce 4f": 4.6, "Cr 3d": 0.006, "Se 4p": 0.003}}, "structure": {"cell": {"a": 8.366, "c": 24.113}, "sites": [["Rb", "9d", 0.5, 0, 0.5], ["Ce", "9e", 0.5, 0, 0], ["Cr", "3a", 0, 0, 0], ["Se", "6c", 0, 0, 0.2654], ["Se", "18h", 0.1519, 0.8481, 0.0614]], "relaxed_in": "r²SCAN+rVV10", "starting_structure": "a calculated one from the Alexandria database"}, "ground_state": {"method": "r²SCAN+rVV10", "program": "our DFT code", "energy_above_hull_meV_per_atom": 72, "magnetic_order": "ferromagnetic", "kind_of_order_is_decided_in_this_method": false}, "notes_on_the_results": {"notes": ["Part of Ce 5d lies far down, among the s bands, which pull its lower mark down to −11.7 eV, and can pull its centre too, which comes out at −3.50 eV, so neither is given as a value.", "Within 1.5 eV of the Fermi level the density of states, per eV and atom and averaged over about 0.1 eV, is highest (5.12) at +1.45 eV. Unaveraged, it is under 0.002, as in a gap or a very light band, from about −0.88 to −0.13 eV.", "The remaining notes are on the crystal's structure and ground state.", "The magnetic order is undecided, since the lowest states are too close to rank with confidence.", "The ground state's Fermi level lies less than 0.1 eV above a gap of about 0.8 eV, with 2 electrons between them for every 15 atoms, and less than 0.1 eV below a gap of about 0.6 eV, with 1 hole between them for every 15 atoms."]}, "run_times": {"this_property": ["Our DFT code, r²SCAN+rVV10 single point with density of states (15 atoms, 5×5×5 k-mesh, 10×10×10 k-mesh for the density of states, spin-polarised): 1.7 min on 16 vCPUs (AMD EPYC)."]}}